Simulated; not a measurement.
{"formula": "La5Zn", "space_group": "C2/m", "property": "relaxed structure and formation energy", "method": {"name": "r²SCAN", "program": "dft", "known_error": "On alloys and other crystals with few anions or none in our tests, it missed measured formation enthalpies by 0.05 eV per atom and volumes by 1.5% on average. Its competing phases and elements may have used any of our builds. Put on one zero, their energies agreed within 0.13 meV per atom in nine of ten, but about one magnetic run in fifty ended in another state."}, "notes": ["The hull is built from a list of measured and predicted phases of these elements, in the same method. Most of those were relaxed by a learned potential and then loosely by DFT, which in a few left the potential's cell as it was.", "The states at the Fermi level are averaged over about 0.1 eV.", "A label such as La1 counts that element's sites, in the structure's order.", "The formation energy is relative to double hcp La and hcp Zn."], "caution": "Some of these results are doubtful; see the notes after them.", "values": {"formation_energy_eV_per_atom": -0.106, "energy_above_hull_meV_per_atom": 24, "cohesive_energy_eV_per_atom": 3.63, "band_gap_eV": 0.0, "states_at_fermi_level_per_eV_per_atom": 1.18, "unenhanced_sommerfeld_coefficient_mJ_per_K2_per_mol_of_atoms": 2.79, "density_g_per_cm3": 6.11, "volume_Å3_per_atom": 34.42, "magnetic_order": "antiferromagnetic", "kind_of_order_is_decided_in_this_method": true, "net_moment_μB_per_formula_unit": 0.0, "dimensions_of_bonding": 3, "is_polar": false, "nearest_neighbours_Å": {"La–Zn": 3.18, "La–La": 3.56}, "neighbours": {"La1": "12 La at 3.63 to 3.99 Å", "La2": "2 Zn at 3.31 Å and 11 La at 3.58 to 4.01 Å", "La3": "2 Zn at 3.18 Å (75° apart) and 10 La at 3.56 to 3.87 Å", "Zn": "8 La (4 at 3.18 and 4 at 3.31 Å) [cube]"}, "shortest_distances_of_other_pairs_Å": {"Zn–Zn": 3.85}, "lowest_mixture_of_other_formulas": [{"formula": "La2Zn", "space_group": "I4/mmm", "share_of_atoms": 0.5, "formation_energy_eV_per_atom": -0.242, "structure_is_by_analogy": true}, {"formula": "La", "share_of_atoms": 0.5}], "energy_above_that_mixture_meV_per_atom": 15}, "structure": {"cell": {"a": 12.841, "b": 3.853, "c": 9.039, "beta": 112.58}, "sites": [["La", "2a", 0, 0, 0], ["La", "4i", 0.3361, 0, 0.2055], ["La", "4i", 0.3618, 0, 0.6372], ["Zn", "2c", 0, 0, 0.5]], "relaxed_in": "r²SCAN", "before_relaxation": {"source": "a calculated one from the Alexandria database", "space_group": "Cm", "cell": {"a": 12.678, "b": 3.83, "c": 8.965, "beta": 111.77}, "sites": [["La", "2a", 0, 0, 0], ["La", "2a", 0.0208, 0, 0.4334], ["La", "2a", 0.3021, 0, 0.1493], ["La", "2a", 0.3261, 0, 0.5907], ["La", "2a", 0.6593, 0, 0.7914], ["Zn", "2a", 0.6648, 0, 0.2961]]}}, "notes_on_the_results": {"notes": ["DFT reaches this structure both by itself and after a learned potential has taken the relaxation's first steps. No distortion of lower symmetry was looked for, except any that an order of spins or orbitals brings, so the crystal may be unstable against one.", "The crystal's relaxation began in space group Cm with 6 atoms in the primitive cell, and ended within 0.03 Å of the higher symmetry of space group C2/m.", "The crystal lies 24 meV per atom above another structure of this formula, one from Alexandria in space group P4/mmm. That structure has a formation energy of −0.130 eV per atom and 34.1 Å³ per atom, and is listed with 6 atoms in its primitive cell. On its own mesh of k-points, that structure's gap is zero in r²SCAN.", "DFT often gives a metal weak moments that the real one lacks, so this one's may not be real."]}, "run_times": {"relaxation_and_ground_state": ["The learned potential PET-MAD, first guess at the structure, which DFT may not use (6 atoms): 14 s on 4 vCPUs (AMD EPYC).", "r²SCAN single point, 12 runs (6 atoms): from 15 s (144 k-points, light settings) to 89 s (60 k-points, spin-polarised) on 4 vCPUs (AMD EPYC), summing to 12 min.", "r²SCAN single point, 4 runs (12 atoms, spin-polarised, light settings): from 47 s to 80 s (both of those: 72 k-points) on 16 vCPUs (AMD EPYC), summing to 4.0 min.", "r²SCAN relaxation, 5 runs (6 atoms): from 27 s (225 k-points, 9 steps) to 1.9 min (441 k-points, spin-polarised, 5 steps) on 16 vCPUs (AMD EPYC), summing to 5.6 min.", "r²SCAN single point with band energies (6 atoms, 441 k-points, bands at 320 k-points, spin-polarised): 71 s on 16 vCPUs (AMD EPYC).", "Together these used 3.7 vCPU-hours."]}}